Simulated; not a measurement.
{"formula": "Hg2MoO4", "space_group": "C2/c", "property": "effective masses", "method": {"name": "r²SCAN+rVV10 without spin–orbit coupling or phonons, as the bare bands' conductivity masses, averaged over each edge's carriers at 300 K", "program": "The DFT code and BoltzTraP2 26.3.1", "known_error": "In our tests against HSE06 with spin–orbit coupling, r²SCAN's mean masses were 8% off for the electrons of 12 semiconductors and 13% off for the holes of nine, which were mostly too light."}, "notes": ["A carrier's mass is the harmonic mean over directions.", "The distance to the next band is the least at one k-point, among the states within 0.1 eV of the edge.", "Coordinates of k are in the reciprocal axes of the conventional cell.", "The remaining notes are on the crystal's structure and ground state.", "The gap in r²SCAN+rVV10 is typically 20 to 30% too narrow, by our tests."], "caution": "Some of these results are doubtful; see the notes after them.", "structure": {"cell": {"a": 8.694, "b": 11.555, "c": 4.885, "beta": 114.48}, "sites": [["Hg", "8f", 0.1403, 0.1075, 0.4822], ["Mo", "4e", 0, 0.6016, 0.25], ["O", "8f", 0.1345, 0.451, 0.1444], ["O", "8f", 0.1433, 0.305, 0.6983]], "relaxed_in": "r²SCAN+rVV10", "starting_structure": "a calculated one from the Materials Project"}, "values": {"electron_mass_mₑ": 0.64, "electron_masses_by_direction_mₑ": {"at 23° from the normal to the ab plane": 0.26, "along b": 1.5, "along [10−1]": 3.5}, "electron_density_of_states_mass_mₑ": 2.6, "effective_density_of_conduction_states_at_300_K_per_cm3": 1e+20, "conduction_bottom_at": "near k = (0.7, 0, −0.43)", "distance_to_the_next_conduction_band_eV": 0.0, "hole_mass_mₑ": 0.66, "hole_masses_by_direction_mₑ": {"at 10° from [10−1]": 0.4, "at 24° from [101]": 0.88, "along b": 1.1}, "hole_density_of_states_mass_mₑ": 1.1, "effective_density_of_valence_states_at_300_K_per_cm3": 2.8e+19, "valence_top_at": "near k = (0.4, 0, −0.29)", "distance_to_the_next_valence_band_eV": 0.68}, "ground_state": {"method": "r²SCAN+rVV10", "program": "dft", "energy_above_hull_meV_per_atom": 0, "magnetic_order": "none"}, "notes_on_the_results": {"notes": ["A check of the slopes at some points suggests that the interpolation makes the electrons about 9% too heavy."]}, "run_times": {"this_property": ["r²SCAN+rVV10 single point with band energies, 6 runs (14 atoms, 45 k-points): from 5 s (bands at 44 k-points) to 15 s (bands at 320 k-points) on 16 vCPUs (AMD EPYC), summing to 65 s.", "r²SCAN+rVV10 single point with band energies (14 atoms, 45 k-points, bands at 2 k-points): 13 s on 4 vCPUs (Intel Xeon).", "BoltzTraP2, band interpolation and Boltzmann transport (14 atoms, 3 bands, 602 irreducible k-points): 25 s on 4 vCPUs (AMD EPYC).", "Together these used 20 vCPU-minutes."]}}